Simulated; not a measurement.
{"formula": "Sr4Se3S", "space_group": "P4/mmm", "property": "effective masses", "method": {"name": "r²SCAN+rVV10 without spin–orbit coupling or phonons, as the bare bands' conductivity masses, averaged over each edge's carriers at 300 K", "program": "The DFT code and BoltzTraP2 26.3.1", "known_error": "In our tests against HSE06 with spin–orbit coupling, r²SCAN's mean masses were 8% off for the electrons of 12 semiconductors and 13% off for the holes of nine, which were mostly too light."}, "notes": ["A carrier's mass is the harmonic mean over directions.", "The distance to the next band is the least at one k-point, among the states within 0.1 eV of the edge.", "Spin–orbit coupling splits a degenerate valence top, and can make the holes' density-of-states mass lighter.", "The remaining notes are on the crystal's structure and ground state.", "The gap in r²SCAN+rVV10 is typically 20 to 30% too narrow, by our tests."], "values": {"electron_mass_mₑ": 0.4, "electron_masses_by_direction_mₑ": {"in the ab plane": 0.39, "along c": 0.42}, "electron_density_of_states_mass_mₑ": 0.91, "effective_density_of_conduction_states_at_300_K_per_cm3": 2.2e+19, "conduction_bottom_at": "Γ", "distance_to_the_next_conduction_band_eV": 0.0, "hole_mass_mₑ": 0.83, "hole_masses_by_direction_mₑ": {"in the ab plane": 0.67, "along c": 1.6}, "hole_density_of_states_mass_mₑ": 1.5, "effective_density_of_valence_states_at_300_K_per_cm3": 4.7e+19, "valence_top_at": "Γ", "distance_to_the_next_valence_band_eV": 0.0}, "structure": {"cell": {"a": 4.377, "c": 12.371}, "sites": [["Sr", "1a", 0, 0, 0], ["Sr", "1b", 0, 0, 0.5], ["Sr", "2h", 0.5, 0.5, 0.2549], ["Se", "1c", 0.5, 0.5, 0], ["Se", "2g", 0, 0, 0.2516], ["S", "1d", 0.5, 0.5, 0.5]], "relaxed_in": "r²SCAN+rVV10", "starting_structure": "a calculated one from the Open Quantum Materials Database"}, "ground_state": {"method": "r²SCAN+rVV10", "program": "dft", "energy_above_hull_meV_per_atom": 8, "magnetic_order": "none"}, "notes_on_the_results": {"notes": ["Two bands meet at the valence top, to within 5 meV."]}, "run_times": {"this_property": ["r²SCAN+rVV10 single point with band energies (8 atoms, 36 k-points, bands at 40 k-points): 25 s on 4 vCPUs (Intel Xeon).", "r²SCAN+rVV10 single point with band energies, 5 runs (8 atoms, 36 k-points): from 16 s (bands at 246 k-points) to 24 s (bands at 140 k-points) on 16 vCPUs (Intel Xeon), summing to 91 s.", "BoltzTraP2, band interpolation and Boltzmann transport (8 atoms, 9 bands, 638 irreducible k-points): 17 s on 4 vCPUs (AMD EPYC).", "Together these used 27 vCPU-minutes."]}}